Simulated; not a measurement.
{"formula": "Rb2TbYS4", "space_group": "P2/m", "property": "effective masses", "method": {"name": "r²SCAN+rVV10 without spin–orbit coupling or phonons, as the bare bands' conductivity masses, averaged over each edge's carriers at 300 K", "program": "Our DFT code and BoltzTraP2 26.3.1", "known_error": "We have no test with 4f electrons in the core, and in our tests against HSE06 with spin–orbit coupling, r²SCAN's mean masses were 8% off for the electrons of 12 semiconductors and 13% off for the holes of nine, which were mostly too light."}, "notes": ["A carrier's mass is the harmonic mean over directions.", "The distance to the next band is the least at one k-point, among the states within 0.1 eV of the edge.", "Real 4f levels, which are left out, can lie within the gap, and then take the place of a band edge.", "Spin–orbit coupling splits a degenerate valence top, and can make the holes' density-of-states mass lighter.", "Coordinates of k are in the reciprocal axes of the conventional cell.", "The remaining notes are on the crystal's structure and ground state.", "Tb is calculated as trivalent, with its 4f electrons held in the core, so their moment and levels are left out. Its PAW file is pslibrary's, regenerated with an added f projector that was set by agreement with VASP.", "The gap in r²SCAN+rVV10 is usually too narrow, but the 4f levels that are left out, above all Pr's and Tb's, can really lie inside a wide gap, and make the real one narrower still."], "structure": {"cell": {"a": 7.019, "b": 4.052, "c": 7.962, "beta": 107.09}, "sites": [["Rb", "1a", 0, 0, 0], ["Rb", "1e", 0.5, 0.5, 0], ["Tb", "1f", 0, 0.5, 0.5], ["Y", "1g", 0.5, 0, 0.5], ["S", "2m", 0.2321, 0, 0.6945], ["S", "2n", 0.2693, 0.5, 0.3058]], "relaxed_in": "r²SCAN+rVV10", "starting_structure": "a calculated one from the Alexandria database"}, "values": {"electron_mass_mₑ": 0.56, "electron_masses_by_direction_mₑ": {"at 3° from the normal to the ab plane": 0.69, "across that direction": 0.51}, "electron_density_of_states_mass_mₑ": 1.3, "effective_density_of_conduction_states_at_300_K_per_cm3": 3.5e+19, "conduction_bottom_at": "zone-boundary point k = (0.5, 0.5, −0.5)", "distance_to_the_next_conduction_band_eV": 0.0, "hole_mass_mₑ": 0.9, "hole_masses_by_direction_mₑ": {"along b": 0.64, "along a": 0.65, "normal to the ab plane": 4.3}, "hole_density_of_states_mass_mₑ": 1.8, "effective_density_of_valence_states_at_300_K_per_cm3": 6e+19, "valence_top_at": "Γ", "distance_to_the_next_valence_band_eV": 0.0}, "ground_state": {"method": "r²SCAN+rVV10", "program": "our DFT code", "energy_above_hull_meV_per_atom": 0, "magnetic_order_without_4f_moments": "none"}, "notes_on_the_results": {"notes": ["The conduction band comes within 0.02 eV of its bottom at Γ too.", "Two bands meet at the valence top, to within 5 meV."]}, "run_times": {"this_property": ["Our DFT code, r²SCAN+rVV10 single point with band energies, 2 runs (8 atoms, 48 k-points): 5 s (bands at 74 k-points) and 10 s (bands at 43 k-points) on 4 vCPUs (AMD EPYC).", "Our DFT code, r²SCAN+rVV10 single point with band energies, 4 runs (8 atoms, 48 k-points): from 5 s (bands at 291 k-points) to 9 s (bands at 320 k-points) on 16 vCPUs, summing to 24 s.", "BoltzTraP2, band interpolation and Boltzmann transport (8 atoms, 6 bands, 630 irreducible k-points): 26 s on 4 vCPUs (AMD EPYC).", "Together these used 9.1 vCPU-minutes."]}}